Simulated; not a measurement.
{"formula": "Cu3CdCl8", "space_group": "C2/m", "property": "refractive index and optical absorption", "method": {"name": "r²SCAN+rVV10 by independent particles, moved to HSE06's gap, without excitons, local fields, phonons or spin–orbit coupling", "program": "dft", "known_error": "We have no test on magnets, and in our tests on 54 other crystals with direct gaps over 1.2 eV, it missed the refractive index measured below the gap by 3% on average."}, "notes": ["The onsets share the error of HSE06's gap. In our tests on 44 magnetic insulators of 3d metals, HSE06 missed the measured gap, mostly an edge of absorption, by 0.7 eV on average, and was usually too wide.", "The remaining notes are on the crystal's structure and ground state.", "Without a U, the gap in r²SCAN+rVV10 of a compound with moments on an open d shell can be several times too narrow.", "r²SCAN+rVV10 can choose the wrong magnetic order, or give one to a crystal that really has none."], "caution": "Some of these results are doubtful; see the notes after them.", "values": {"refractive_index_at_long_wavelengths": 1.96, "electronic_permittivity": 3.85, "refractive_index_at_589_nm": 2.07, "refractive_index_at_589_nm_by_polarisation": {"perpendicular to the bc plane": 1.83, "along c": 2.16, "along b": 2.19}, "birefringence_at_long_wavelengths": 0.291, "birefringence_at_589_nm": 0.358, "abbe_number": null, "onset_of_direct_absorption_at_1_per_μm_eV": 2.55, "onset_above_band_gap_eV": 0.3, "onset_of_direct_absorption_at_10_per_μm_eV": 3.02, "direct_absorption_at_589_nm_per_μm": 0, "efficiency_of_an_ideal_solar_cell_0.5_μm_thick_by_direct_absorption_percent": 9.3}, "structure": {"cell": {"a": 12.797, "b": 6.884, "c": 6.876, "beta": 119.71}, "sites": [["Cu", "2a", 0, 0, 0], ["Cu", "4f", 0.25, 0.25, 0.5], ["Cd", "2b", 0, 0.5, 0], ["Cl", "4i", 0.2626, 0, 0.2892], ["Cl", "4i", 0.251, 0, 0.7306], ["Cl", "8j", -0.0023, 0.226, 0.2418]], "relaxed_in": "r²SCAN+rVV10", "starting_structure": "a calculated one from the Alexandria database"}, "ground_state": {"method": "r²SCAN+rVV10", "program": "dft", "energy_above_hull_meV_per_atom": 33, "magnetic_order": "antiferromagnetic"}, "notes_on_the_results": {"notes": ["Every transition is moved up by 1.65 eV, which makes the least direct gap 2.55 eV, as in HSE06. The band gap in HSE06 is 2.26 eV, and without phonons nothing is absorbed between the two.", "The transition across r²SCAN+rVV10's least direct gap is forbidden or nearly so: its Kane energy 2|p|²/m is under 0.01 eV. No transition at that point up to 3.0 eV higher has a mean Kane energy of 1 eV.", "The polarisations' onsets lie close together: their spread, from where one reaches 1 per μm to where all do, is 0.01 eV.", "Up to 10 eV, the mean ε₂, smoothed by 0.1 eV, has peaks of 0.57 at 2.7 eV, 1.8 at 3.1 eV, 3.3 at 4.3 eV and 1.4 at 6.0 eV.", "The mean index rises by 0.2376 from 656 to 486 nm, for an Abbe number of 4.5, which doesn't count, since the crystal absorbs at or near those wavelengths.", "Sunlight (AM1.5G) offers 9.6 mA/cm² above the band gap of 2.26 eV, of which a film 500 nm thick on a mirror, with no reflection at its front, absorbs 5.2 by direct transitions. With only the radiative loss of a perfect absorber with that gap, a film's efficiency would be 9.3%. That is as uncertain as the absorption near the edge.", "The shift exceeds the gap that it corrects, so the strength of the absorption near the edge is uncertain. Where that absorption is strong, the index is uncertain too, even at long wavelengths. In a magnet one shift for all transitions is crude, and those within an ion's own shell, which colour many such crystals, are missing. Local fields would lower the index and the absorption most for light polarised perpendicular to its layers. In our tests on four layered semiconductors, that index less the one within the layers was 0.2 to 0.6 too high, so a large birefringence may be half the real one, and a small one many times too small or of the wrong sign."]}, "run_times": {"this_property": ["HSE06 single point with band energies (24 atoms, 15 k-points, bands at 6 k-points, spin-polarised): 2.1 min on 16 vCPUs (Intel Xeon).", "r²SCAN+rVV10 single point with independent-particle optics (24 atoms, 81 k-points, 232 bands, k·p interpolation between the k-points, spin-polarised): 2.1 min on 16 vCPUs (Intel Xeon).", "r²SCAN+rVV10 single point with independent-particle optics (24 atoms, 81 k-points, 1 k-point for the optics, 35 empty bands, spin-polarised): 2.6 min on 16 vCPUs (Intel Xeon).", "Together these used 1.8 vCPU-hours."]}}